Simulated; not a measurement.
{"formula": "Fe3B7O13Cl", "space_group": "R3c", "property": "refractive index and optical absorption", "method": {"name": "r²SCAN+U by independent particles, moved to HSE06's gap, without excitons, local fields, phonons or spin–orbit coupling", "program": "dft", "known_error": "We have no test on magnets, and in our tests on 54 other crystals with direct gaps over 1.2 eV, it missed the refractive index measured below the gap by 3% on average."}, "notes": ["In a magnet one shift for all transitions is crude, and those within an ion's own shell, which colour many such crystals, are missing.", "The onsets share the error of HSE06's gap. In our tests on 44 magnetic insulators of 3d metals, HSE06 missed the measured gap, mostly an edge of absorption, by 0.7 eV on average, and was usually too wide.", "The remaining notes are on the crystal's structure and ground state.", "In our tests on oxides, the gap in r²SCAN with a U missed measured ones by 0.5 eV on average, and was about as often too wide as too narrow.", "r²SCAN+U can choose the wrong magnetic order, or give one to a crystal that really has none.", "With a U, an order of the d orbitals can distort a crystal far more than it really does."], "caution": "Some of these results are doubtful; see the notes after them.", "values": {"refractive_index_at_long_wavelengths": 1.74, "electronic_permittivity": 3.03, "refractive_index_at_589_nm": 1.76, "refractive_index_at_589_nm_by_polarisation": {"across c": 1.77, "along c": 1.74}, "birefringence_at_long_wavelengths": 0.024, "birefringence_at_589_nm": 0.025, "abbe_number": 58, "onset_of_direct_absorption_at_1_per_μm_eV": 4.22, "onset_above_band_gap_eV": 0.09, "onset_of_direct_absorption_at_10_per_μm_eV": 6.33, "direct_absorption_at_589_nm_per_μm": 0, "efficiency_of_an_ideal_solar_cell_0.5_μm_thick_by_direct_absorption_percent": 0.0}, "measured": ["Measured: refractive index 1.755 (congolite, at 589 nm, in the basal plane).", "Measured: refractive index 1.731 (congolite, at 589 nm, along c)."], "structure": {"cell": {"a": 8.64, "c": 21.052}, "sites": [["Fe", "18b", 0.0382, 0.5184, 0], ["B", "6a", 0, 0, 0.1095], ["B", "18b", 0.0051, 0.501, 0.2558], ["B", "18b", 0.0997, 0.2023, 0.4773], ["O", "6a", 0, 0, 0.493], ["O", "18b", 0.0009, 0.1592, 0.6121], ["O", "18b", 0.0231, 0.2246, 0.9185], ["O", "18b", 0.0304, 0.4443, 0.6943], ["O", "18b", 0.0752, 0.3786, 0.1354], ["Cl", "6a", 0, 0, 0.2738]], "relaxed_in": "r²SCAN+U (U = 2.5 eV on Fe)", "starting_structure": "a calculated one from the Materials Cloud three-dimensional crystals database, as copied in the data set Massive Atomic Diversity"}, "ground_state": {"method": "r²SCAN+U", "program": "dft", "energy_above_hull_meV_per_atom": 0, "magnetic_order": "antiferromagnetic"}, "notes_on_the_results": {"notes": ["Every transition is moved up by 0.70 eV, which makes the least direct gap 4.14 eV, as in HSE06. That is also its band gap, to within 0.02 eV.", "The transition across r²SCAN+U's least direct gap, at Γ, is forbidden or nearly so: its Kane energy 2|p|²/m is under 0.01 eV. No transition at that point up to 3.0 eV higher has a mean Kane energy of 1 eV.", "Some polarisation reaches 1 per μm at 4.18 eV, but from 4.64 to 5.23 eV none does, and only at 5.27 eV do they all. By axis, it is first reached at 4.18 eV across c and 5.27 eV along c. In between, the strongest absorption falls back to 0.00 per μm, at 4.78 eV.", "Up to 11 eV, the mean ε₂, smoothed by 0.1 eV, has a peak of 2.9 at 10.7 eV.", "A weaker band lies below the main absorption, and the onset at 1 per μm may be either's.", "The remaining notes are on the crystal's structure and ground state.", "The crystal's relaxation moved far from the starting structure.", "The crystal's relaxation began in space group F-43c with 48 atoms in the primitive cell, and didn't keep that symmetry."]}, "run_times": {"this_property": ["HSE06 single point with band energies (48 atoms, 16 k-points, bands at 2 k-points, spin-polarised): 2.8 min on 16 vCPUs (AMD EPYC).", "r²SCAN+U single point with independent-particle optics (48 atoms, 108 k-points, 297 bands, k·p interpolation between the k-points, spin-polarised): 2.8 min on 16 vCPUs (AMD EPYC).", "r²SCAN+U single point with independent-particle optics (48 atoms, 108 k-points, 1 k-point for the optics, 97 empty bands, spin-polarised): 2.9 min on 16 vCPUs (AMD EPYC).", "Together these used 2.3 vCPU-hours."]}}